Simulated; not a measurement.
{"formula": "Mn3Sn3Te2O16", "space_group": "Cm", "property": "band gap and magnetic moments under pressure", "method": {"name": "r²SCAN+U (U = 1.7 eV on Mn), from cells of slightly less and more volume with the shape and atoms relaxed, at 0 K", "program": "dft", "known_error": "In our tests of r²SCAN on nine mostly stiff crystals without moments, the gap's dE/d ln V was on average 1.0 eV from the measured one and its dE/dP 7 meV per GPa, though a soft crystal's error per GPa can be many times that, and those tests say nothing of a magnet's slopes."}, "notes": ["The slopes leave out spin–orbit coupling, which can change them.", "The remaining notes are on the crystal's structure and ground state.", "In our tests on oxides, the gap in r²SCAN with a U missed measured ones by 0.5 eV on average, and was about as often too wide as too narrow.", "r²SCAN+U can choose the wrong magnetic order, or give one to a crystal that really has none."], "caution": "The crystal's structure or ground state is in some doubt; see the notes after the results.", "structure": {"cell": {"a": 10.96, "b": 6.11, "c": 9.199, "beta": 91.77}, "sites": [["Mn", "2a", 0, 0, 0], ["Mn", "4b", 0.08, 0.2531, 0.4977], ["Sn", "2a", 0.3331, 0, 0.5047], ["Sn", "4b", 0.254, 0.2526, 0.0009], ["Te", "2a", 0.5042, 0, 0.7779], ["Te", "2a", 0.8388, 0, 0.285], ["O", "2a", 0.1618, 0, 0.5824], ["O", "2a", 0.1752, 0, 0.0943], ["O", "2a", 0.3536, 0, 0.8978], ["O", "2a", 0.5004, 0, 0.4053], ["O", "2a", 0.6344, 0, 0.6341], ["O", "2a", 0.6945, 0, 0.1479], ["O", "2a", 0.8254, 0, 0.8904], ["O", "2a", 0.9913, 0, 0.3971], ["O", "4b", 0.0819, 0.2733, 0.8904], ["O", "4b", 0.2621, 0.2739, 0.3975], ["O", "4b", 0.4, 0.2829, 0.1532], ["O", "4b", 0.4249, 0.2128, 0.6516]], "relaxed_in": "r²SCAN+U (U = 1.7 eV on Mn)", "starting_structure": "a calculated one from the Alexandria database"}, "values": {"gap_slope_with_pressure_meV_per_GPa": -10.8, "gap_slope_with_log_volume_eV": 1.21, "least_direct_gap_slope_with_log_volume_eV": 1.05, "log_moment_slope_with_log_volume": 0.15, "hydrostatic_bulk_modulus_GPa": 111}, "ground_state": {"method": "r²SCAN+U", "program": "dft", "energy_above_hull_meV_per_atom": 140, "band_gap_eV": 0.3, "band_gap_with_spin_orbit_eV": 0.3, "magnetic_order": "ferrimagnetic", "kind_of_order_is_decided_in_this_method": false}, "notes_on_the_results": {"notes": ["With 1% less and more volume (steps of 0.01 in ln V), and the shape and atoms relaxed, in the same magnetic order, the pressure changes by +1.14 and −1.09 GPa, which is a bulk modulus of 111 GPa. Each 1% of volume changes a by 0.37%, b by 0.24% and c by 0.40%, and the angles too.", "The r²SCAN+U gap changes by −11 meV when squeezed and by +13 meV when stretched, so dE/d ln V is 1.21 eV and dE/dP is −10.8 meV per GPa.", "The least direct gap changes by −10 meV when squeezed and by +11 meV when stretched, so its dE/d ln V is 1.05 eV and its dE/dP is −9.5 meV per GPa.", "The integral of the spin density's size, which is 0.56 μB per atom, changes by −0.14% when squeezed and by +0.15% when stretched, so d ln m/d ln V is 0.15. The net moment doesn't change.", "The remaining notes are on the crystal's structure and ground state.", "The magnetic order is undecided, since the lowest states are too close to rank with confidence."]}, "run_times": {"this_property": ["r²SCAN+U relaxation in a fixed cell, 9 runs (24 atoms, 144 k-points, spin-polarised): from 1.9 min (3 steps) to 9.3 min (6 steps) on 16 vCPUs, summing to 41 min.", "r²SCAN+U single point with band energies, 3 runs (24 atoms, 144 k-points, bands at 262 k-points, spin-polarised): 2.4 to 4.1 min each on 16 vCPUs (Intel Xeon), summing to 10 min.", "Together these used 14 vCPU-hours."]}}